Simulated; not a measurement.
{"formula": "KSb4F13", "space_group": "I4/m", "property": "Seebeck coefficient against doping and temperature", "of": {"carriers": "holes"}, "method": {"name": "Boltzmann equation at a constant relaxation time, on r²SCAN's bands with spin–orbit coupling and without rVV10", "program": "The DFT code and BoltzTraP2 26.3.1", "known_error": "In our only tests with gaps over 1 eV in r²SCAN, on three oxides and TiCoSb, whose gaps reach 2.2 eV, it fell short of all 14 measured coefficients, typically by a third."}, "notes": ["BoltzTraP2 interpolated the bands from 84 k-points that symmetry leaves distinct, and misses further points near the edges by about 1 meV.", "Each mass is that of one parabolic band with as many holes and the same conductivity or Seebeck coefficient.", "The values without an axis are for grains of all orientations side by side.", "While one sign of carrier conducts, the coefficient depends on how the relaxation time changes with energy, and not on its length. The second set of values has scattering in proportion to the density of states, which in doped crystals missed measurements by more, nearly always falling short, and sometimes had the wrong sign.", "Doping only moves the Fermi level in the static crystal's bands, which is crude at 10²¹ per cm³. Phonon drag and polarons are left out, and whether the crystal can be so doped or so heated isn't calculated.", "The remaining notes are on the crystal's structure and ground state.", "A real form can lie above another if it is made at high pressure or temperature. DFT can also misrank two forms, as r²SCAN puts rutile above anatase, and hcp Co above bcc.", "The gap of a halide in r²SCAN+rVV10 is typically 25 to 35% too narrow, by our tests."], "caution": "Some of these results are doubtful; see the notes after them.", "structure": {"cell": {"a": 9.913, "c": 5.556}, "sites": [["K", "2a", 0, 0, 0], ["Sb", "8h", 0.2256, 0.4944, 0], ["F", "2b", 0, 0, 0.5], ["F", "8h", 0.0683, 0.6178, 0], ["F", "16i", 0.1123, 0.2041, 0.2516]], "relaxed_in": "r²SCAN+rVV10", "starting_structure": "a calculated one from the Materials Project"}, "values": {"net_doping_per_cm3": [1e+18, 1e+19, 1e+20, 1e+21], "seebeck_coefficient_microvolt_per_K": {"300 K": [724, 526, 328, 134], "600 K": [791, 593, 395, 199], "900 K": [831, 633, 435, 238]}, "seebeck_coefficient_with_scattering_by_density_of_states_microvolt_per_K": {"300 K": [688, 490, 294, 113], "600 K": [766, 568, 370, 176], "900 K": [825, 627, 429, 237]}, "seebeck_coefficient_by_axis_microvolt_per_K": {"a": {"300 K": [712, 513, 316, 124], "600 K": [797, 598, 401, 210], "900 K": [846, 648, 450, 256]}, "c": {"300 K": [735, 537, 339, 142], "600 K": [786, 588, 389, 190], "900 K": [817, 618, 420, 221]}}, "conductivity_over_relaxation_time_1e18_per_ohm_m_s": {"300 K": [0.0041, 0.04, 0.4, 3.4], "600 K": [0.0027, 0.027, 0.27, 2.4], "900 K": [0.0021, 0.02, 0.2, 1.9]}, "conductivity_over_relaxation_time_by_axis_1e18_per_ohm_m_s": {"a": {"300 K": [0.0029, 0.029, 0.29, 2.3], "600 K": [0.0019, 0.019, 0.19, 1.7], "900 K": [0.0015, 0.015, 0.15, 1.4]}, "c": {"300 K": [0.0063, 0.063, 0.62, 5.7], "600 K": [0.0044, 0.044, 0.43, 3.9], "900 K": [0.0031, 0.031, 0.31, 2.9]}}, "fermi_level_below_the_valence_band_top_eV": {"300 K": [-0.16, -0.1, -0.04, 0.03], "600 K": [-0.38, -0.26, -0.14, -0.01], "900 K": [-0.62, -0.44, -0.26, -0.07]}, "conductivity_mass_in_electron_masses": {"300 K": [6.9, 7.0, 7.1, 8.2], "600 K": [10, 10, 10, 12], "900 K": [14, 14, 14, 15]}, "seebeck_mass_in_electron_masses": {"300 K": [6.0, 6.0, 5.9, 5.2], "600 K": [5.0, 5.0, 5.0, 4.8], "900 K": [4.6, 4.6, 4.5, 4.4]}, "highest_power_factor_over_relaxation_time_1e10_W_per_m_K2_s": {"300 K": 6.8, "600 K": 9.7, "900 K": 11}, "doping_at_that_power_factor_per_cm3": {"300 K": 5e+20, "600 K": 1e+21, "900 K": 1e+21}, "seebeck_coefficient_at_that_power_factor_microvolt_per_K": {"300 K": 185, "600 K": 199, "900 K": 238}, "gap_of_these_bands_eV": 5.11}, "ground_state": {"method": "r²SCAN+rVV10", "program": "dft", "energy_above_hull_meV_per_atom": 63, "magnetic_order": "none"}, "notes_on_the_results": {"notes": ["The holes are so heavy that they may hop rather than move in bands, which the calculation assumes.", "The bands have a gap of 5.11 eV, against a gap of 5.15 eV without spin–orbit coupling.", "Within 0.3 eV of their top, the valence bands have maxima at the zone-boundary point k = (0.5, 0.5, 0.5) (2 valleys), at the zone-boundary point k = (0.5, 0, 0.5) (one valley, 0.14 eV lower) and at a point near k = (0, 0, 0.45) (2 valleys, 0.16 eV lower). Here k is in the reciprocal axes of the conventional cell. Valleys with a barrier of under 15 meV between them count as one.", "The highest power factor is sought among the dopings of 10¹⁷ to 10²¹ per cm³ that give the coefficient the carriers' own sign, and leave the Fermi level within 0.5 eV of the gap. At 600 and 900 K it is still rising at one of those limits.", "The remaining notes are on the crystal's structure and ground state.", "The crystal lies 63 meV per atom above another structure of this formula, one from the Materials Project in space group I-4."]}, "run_times": {"this_property": ["r²SCAN single point, 2 runs (18 atoms): 11 s (32 k-points) and 13 s (160 k-points) on 4 vCPUs (AMD EPYC).", "r²SCAN single point with band energies (18 atoms, 32 k-points, bands at 46 k-points): 7 s on 16 vCPUs (AMD EPYC).", "r²SCAN single point with band energies, 2 runs (18 atoms, 32 k-points): 14 s (bands at 25 k-points) and 17 s (bands at 30 k-points) on 4 vCPUs (AMD EPYC).", "r²SCAN+SOC single point with band energies, 2 runs (18 atoms, 32 k-points): 39 s (bands at 28 k-points) and 42 s (bands at 88 k-points) on 16 vCPUs (Intel Xeon).", "BoltzTraP2, band interpolation and Boltzmann transport (18 atoms, 12 bands, 84 irreducible k-points): 6 s on 4 vCPUs (Intel Xeon).", "BoltzTraP2, band interpolation and search for valleys (18 atoms, 12 bands, 84 irreducible k-points): 3 s on 4 vCPUs (Intel Xeon).", "Together these used 28 vCPU-minutes."]}}